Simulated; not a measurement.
{"film": "amorphous In–Ga–Zn oxide (In:Ga:Zn = 5:1:3)", "defect": "an oxygen vacancy", "method": "Plane-wave PAW DFT in VASP 6.6.1, with the potentials In_d, Ga_d_GW, Zn, O and H, at 450 eV, in a periodic amorphous cell of about 72 metal atoms, made self-consistent at the one k-point (¼, ¼, ¼). Each run begins with a rough one in PBEsol, which in a charged cell gives a BRMIX warning, as it starts from neutral atoms. Every run is a single point at a structure that r²SCAN relaxed in our DFT code, in a cell that a learned potential had quenched. A defect's structure is a minimum from a search about one site. It needn't be the lowest there, nor its charge the stable one. The cell has one defect for about 100 O, and a uniform background cancels any charge. Its O are matched to the perfect film's by the least movement, which also names any vacant site, and a distance from the defect is from the nearest of that site and its H. r²SCAN and LAK are meta-GGAs, and HSE06 is a screened hybrid. A hyperfine coupling, as ESR or ENDOR sees it, is between the cell's one unpaired electron and a nucleus, with the atoms at rest, scalar relativity and no spin–orbit coupling. It has an isotropic (Fermi contact) part and a dipolar one, and its principal values include both. The core's polarisation is included for O, and left out for the metals. The nuclear g-factors are 5.586 for ¹H, −0.758 for ¹⁷O, 1.231 for ¹¹⁵In, 1.344 for ⁶⁹Ga and 0.350 for ⁶⁷Zn, from PySCF's table. An atom's spin is that within its own sphere, so the atoms' spins add up to less than one, and H's small sphere holds only about 37% of a neutral H atom's. The spread is the share of the atoms over which the spin lies, by the participation ratio of their spins' sizes. The pattern's standard deviation is that in field of all the ESR lines together, resolved splittings included, from the couplings of all the cell's In, Ga and H, taken as those isotopes, over all directions, at a g of 2 and in a much greater field. It isn't one line's width, and where one nucleus gives most of it, ESR may see separate lines. In, Ga and Zn count as bonded to O within 2.65, 2.35 and 2.5 Å, and to H within 2.45, 2.2 and 2.25, and H to O within 1.3.", "film's_making": "The film is modelled by 6 cubic, periodic and stoichiometric cells of 168 atoms, with no surface and no hydrogen of their own. A learned potential cooled each from a melt, at 10 K/ps from 1,900 to 700 K, at no pressure. 2 more of this film's cells were dropped for beginning to crystallise. r²SCAN relaxed the cells to zero pressure, though a cube keeps a shear stress of about 1 GPa, and aged them: it put a vacancy (neutral, and +2) or a proton at each O, or a hydride beside each metal atom, relaxed, undid that and relaxed again, and kept any form that was over 0.04 eV lower with no O–O or metal–metal bond. A wider search can still find lower ones. A sputtered or ALD film isn't made so, and its structure may differ.", "known_errors": "Such a form is almost never the stable one, and many sites have none. Of about 2,100, 99% lay over the mean of the two neighbouring charges in HSE06, and a neutral H atom by 1.7 to 3.2 eV. In eight small radicals in r²SCAN, each element's largest principal values were on average within 3% of those of PySCF with all electrons. In another, whose spin lies in a p orbital of O, r²SCAN's isotropic part there was 50% too large, and HSE06's 4%. At a Zn with spin in its d shell, the core's term that is left out can exceed the isotropic coupling. In six defects' cells in r²SCAN, four k-points moved the largest isotropic coupling by at most 3%, though in three the gap closed, so a larger cell, which wasn't tried, might not hold the electron so. LAK's and HSE06's values are at r²SCAN's structure, and would differ at their own. No second code has repeated a film.", "lab_check": "Against the largest principal values at ten nuclei, of interstitial Zn in ZnSe, H in CaF₂, muonium in MgO and the radicals ZnH, GaO and InO, HSE06's median miss was 5%, with eight within 30%, which passes our bars of 15% and three quarters. r²SCAN's was 5%, and LAK's 6%. But the only Ga and In among them, in GaO and InO, were 46 and 68% too small in HSE06, 30 and 44% in r²SCAN, and 10 and 12% in LAK. We found no measured coupling of a vacancy, or in a film.", "series": "Hyperfine couplings: oxygen vacancies in amorphous In–Ga–Zn oxide (In:Ga:Zn = 5:1:3)", "cell": {"name": "cell 4, site 110", "atoms_with_no_defect": "In40 Ga8 Zn24 O96", "side_Å": 13.02, "film's_density_g/cm³": 6.31}, "charge": "+1", "metals_about_the_vacant_site_in_the_perfect_film": "In3Zn", "atoms_within_4_Å_of_the_defect_or_described_below,_by_their_numbers_in_this_cell,_xyz_in_Å": "the vacant site: 0.00 0.00 0.00; In 37: -1.06 -0.86 1.38; In 8: -0.80 0.51 -1.87; In 3: 1.61 -1.77 -1.15; Zn 48: 0.33 2.08 1.73; O 93: 0.86 -0.47 -2.58; O 157: 0.23 0.45 2.75; O 166: -2.50 1.35 -1.20; O 159: -0.02 -3.04 -0.62; O 72: 2.09 -2.15 0.83; O 79: -0.11 2.64 -1.82; O 89: -2.61 -1.93 0.40; O 108: 1.54 2.83 0.53; O 150: -0.04 -2.41 2.33; O 135: -1.63 2.60 1.50; O 116: -1.80 -1.34 -2.61; In 14: 1.50 -1.22 3.03; O 109: -2.82 -0.08 2.33; In 15: -1.81 3.31 -0.56; O 88: 3.47 -0.74 -1.40; In 28: -2.04 -3.04 -1.31; In 39: -4.67 1.49 -1.40; In 38: 2.84 -0.13 -3.44", "about_this_form": ["In r²SCAN this form's highest filled level lies over the conduction edge or within 0.6 eV of it, so in a larger cell the band may take its electrons."], "electrons": "one more than O²⁻, OH⁻, H⁻ and H₂ need", "spin's_spread": {"r²SCAN": 0.056, "LAK": 0.052, "HSE06": 0.047}, "atom_with_the_most_spin_in_its_sphere": {"r²SCAN": "In 37", "LAK": "In 37", "HSE06": "In 37"}, "nuclei,_which_are_any_H_and_the_atoms_with_the_most_spin_or_contact_density": [{"nucleus": "¹¹⁵In of atom 37", "neighbours": "O at 2.08, 2.12, 2.14 and 2.29 Å; nearest metal Ga at 2.99 Å", "from_the_defect_Å": 1.94, "in_the_perfect_film": "O at 2.06, 2.10, 2.10, 2.14 and 2.35 Å; nearest metal Ga at 2.96 Å", "moved_from_there_Å": 0.19, "spin_in_s,_p_and_d": {"r²SCAN": "0.079 0.069 0.007", "LAK": "0.084 0.077 0.005", "HSE06": "0.091 0.070 0.008"}, "isotropic_coupling_MHz": {"r²SCAN": 2403, "LAK": 2412, "HSE06": 2534}, "principal_values_MHz": {"r²SCAN": [2328, 2330, 2550], "LAK": [2330, 2333, 2572], "HSE06": [2454, 2456, 2692]}}, {"nucleus": "¹⁷O of atom 89", "neighbours_(and_how_many_O_each_metal_has)": "Ga at 1.85 Å (5 O), In at 2.12 Å (5 O), In at 2.12 Å (4 O)", "from_the_defect_Å": 3.27, "in_the_perfect_film": "Ga at 1.84 Å (5 O), In at 2.10 Å (5 O), In at 2.11 Å (5 O)", "moved_from_there_Å": 0.09, "spin_in_s,_p_and_d": {"r²SCAN": "0.004 0.052 0.000", "LAK": "0.004 0.053 0.000", "HSE06": "0.005 0.052 0.000"}, "isotropic_coupling_MHz": {"r²SCAN": -37.3, "LAK": -39.2, "HSE06": -38.1}, "principal_values_MHz": {"r²SCAN": [-27.1, -27.2, -57.6], "LAK": [-29.2, -29.4, -58.8], "HSE06": [-27.7, -27.8, -58.7]}}, {"nucleus": "¹¹⁵In of atom 8", "neighbours": "O at 2.01, 2.06, 2.23 and 2.25 Å; nearest metal Zn at 3.15 Å", "from_the_defect_Å": 2.1, "in_the_perfect_film": "O at 2.03, 2.10, 2.12, 2.24 and 2.25 Å; nearest metal Zn at 3.11 Å", "moved_from_there_Å": 0.04, "spin_in_s,_p_and_d": {"r²SCAN": "0.017 0.025 0.012", "LAK": "0.013 0.027 0.012", "HSE06": "0.019 0.026 0.012"}, "isotropic_coupling_MHz": {"r²SCAN": 486, "LAK": 399, "HSE06": 503}, "principal_values_MHz": {"r²SCAN": [450, 456, 552], "LAK": [361, 366, 472], "HSE06": [465, 470, 574]}}, {"nucleus": "¹⁷O of atom 157", "neighbours_(and_how_many_O_each_metal_has)": "Zn at 1.92 Å (4 O), Zn at 2.10 Å (4 O), In at 2.12 Å (5 O), In at 2.29 Å (4 O)", "from_the_defect_Å": 2.8, "in_the_perfect_film": "Zn at 1.95 Å (4 O), Zn at 2.01 Å (4 O), In at 2.10 Å (5 O), In at 2.35 Å (5 O)", "moved_from_there_Å": 0.07, "spin_in_s,_p_and_d": {"r²SCAN": "0.006 0.046 0.000", "LAK": "0.006 0.050 0.000", "HSE06": "0.006 0.046 0.000"}, "isotropic_coupling_MHz": {"r²SCAN": -49.8, "LAK": -50.6, "HSE06": -51.1}, "principal_values_MHz": {"r²SCAN": [-40.7, -41.0, -67.8], "LAK": [-41.5, -42.0, -68.4], "HSE06": [-41.7, -42.0, -69.6]}}, {"nucleus": "¹¹⁵In of atom 39", "neighbours": "O at 2.11, 2.17, 2.17, 2.18, 2.29 and 2.32 Å; nearest metal Zn at 3.25 Å", "from_the_defect_Å": 5.1, "in_the_perfect_film": "O at 2.10, 2.14, 2.18, 2.19, 2.31 and 2.34 Å; nearest metal Zn at 3.24 Å", "moved_from_there_Å": 0.05, "spin_in_s,_p_and_d": {"r²SCAN": "0.003 0.001 0.001", "LAK": "0.002 0.001 0.001", "HSE06": "0.003 0.001 0.001"}, "isotropic_coupling_MHz": {"r²SCAN": 77.1, "LAK": 61.3, "HSE06": 70.2}, "principal_values_MHz": {"r²SCAN": [75.0, 75.2, 81.2], "LAK": [59.0, 59.2, 65.6], "HSE06": [68.0, 68.1, 74.4]}}, {"nucleus": "¹¹⁵In of atom 38", "neighbours": "O at 2.12, 2.13, 2.16, 2.18, 2.23 and 2.39 Å; nearest metal In at 3.08 Å", "from_the_defect_Å": 4.46, "in_the_perfect_film": "O at 2.14, 2.14, 2.15, 2.15, 2.27 and 2.45 Å; nearest metal In at 3.11 Å", "moved_from_there_Å": 0.07, "spin_in_s,_p_and_d": {"r²SCAN": "0.002 0.001 0.001", "LAK": "0.001 0.001 0.001", "HSE06": "0.002 0.001 0.001"}, "isotropic_coupling_MHz": {"r²SCAN": 50.2, "LAK": 37.8, "HSE06": 46.5}, "principal_values_MHz": {"r²SCAN": [48.4, 49.0, 53.2], "LAK": [36.1, 36.6, 40.9], "HSE06": [44.6, 45.1, 49.7]}}], "ESR_pattern's_standard_deviation_mT": {"whole": {"r²SCAN": 252.1, "LAK": 251.4, "HSE06": 265.6}, "without_the_nucleus_that_adds_most": {"r²SCAN": 51.5, "LAK": 42.5, "HSE06": 52.9}}, "run_times": ["r²SCAN single point with spin, and hyperfine couplings, in VASP (167 atoms): 2,533 s on 16 vCPUs (AMD EPYC).", "LAK single point with spin, and hyperfine couplings, in VASP (167 atoms): 2,603 s on 16 vCPUs (Intel Xeon).", "HSE06 single point with spin, and hyperfine couplings, in VASP (167 atoms): 4,306 s on 32 vCPUs (AMD EPYC)."]}